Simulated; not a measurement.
{"formula": "RhPSe", "space_group": "P2_13", "property": "spin–orbit splittings at the band edges", "method": {"name": "r²SCAN with spin–orbit coupling", "program": "dft", "known_error": "In our tests on 11 semiconductors with no atom heavier than tellurium, r²SCAN's split-off energies were typically 5% under the measured ones (in Carrier and Wei, arXiv:cond-mat/0403409), while its gaps are usually too narrow, and its spin splittings have had only one test against measurement (Sakano et al., arXiv:1205.3005)."}, "notes": ["The bands, and so the gap, were made self-consistent with spin–orbit coupling, with no atom moved.", "Coordinates of k are in the reciprocal axes of the conventional cell.", "The remaining notes are on the crystal's structure and ground state.", "A real form can lie above another if it is made at high pressure or temperature. DFT can also misrank two forms, as r²SCAN puts rutile above anatase, and hcp Co above bcc.", "The gap in r²SCAN is typically 20 to 30% too narrow, by our tests."], "structure": {"cell": {"a": 5.827}, "sites": [["Rh", "4a", 0.0138, 0.0138, 0.0138], ["P", "4a", 0.6136, 0.6136, 0.6136], ["Se", "4a", 0.3849, 0.3849, 0.3849]], "relaxed_in": "r²SCAN", "starting_structure": "a calculated one from the Materials Project"}, "values": {"r²SCAN_gap_without_the_coupling_eV": 1.37, "r²SCAN_gap_with_the_coupling_eV": 1.34, "valence_top_at": "near k = (0.4, 0, 0.39)", "conduction_bottom_at": "near k = (0.28, 0.12, 0)", "valence_spin_splitting_meV": 35, "conduction_spin_splitting_meV": 40}, "ground_state": {"method": "r²SCAN", "program": "dft", "energy_above_hull_meV_per_atom": 20, "magnetic_order": "none"}, "notes_on_the_results": {"notes": ["Without the coupling, neither edge is a threefold level that lies clear of the other bands, so no split-off energy is given.", "Spins at the valence edge: the band's two branches lie 35 meV apart. The edge lies 0.159 Å⁻¹ from M, where time reversal makes them meet, and 273 meV higher than the band there. That is more than the splitting, so the edge has been moved by something else, and no Rashba coefficient describes it.", "Spins at the conduction edge: the band's two branches lie 40 meV apart. The edge is a valley away from the k-points at which time reversal makes them meet, so it has no Rashba coefficient.", "The remaining notes are on the crystal's structure and ground state.", "The crystal lies 20 meV per atom above another structure of this formula, one from Alexandria in space group Pca2_1."]}, "run_times": {"this_property": ["r²SCAN+SOC single point with band energies (12 atoms, 54 k-points, with a search for the band edges): 5.1 min on 16 vCPUs (Intel Xeon)."]}}